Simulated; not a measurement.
{"formula": "InAl2Sb3", "space_group": "Cc", "property": "point defect", "of": {"defect": "Mg on In's site"}, "method": {"name": "HSE06 supercell at one k-point, with the atoms held where r²SCAN+rVV10 left them after a search in PBEsol, and corrected for its size", "program": "VASP 6.6.1, with our DFT code for the band gap and the permittivities, and pydefect 0.10.1 for the correction", "known_error": "Only two deep acceptors' levels were checked, which were 0.06 and 0.13 eV deeper than measured."}, "notes": ["Charges from +1 to −1 were calculated, in a supercell of 48 atoms whose images lie 11.7 Å apart. There, at one mean-value k-point, away from Γ, VASP relaxed eight defect structures with PBEsol, and then, with r²SCAN+rVV10, the best at each charge that the defect held. A relaxation stops, often at its first step in the second functional, once it is predicted to gain under 4 meV more in the first or 8 meV in the second, and that gain is counted. One that runs out of steps may have up to 50 meV left. The size correction (after Kumagai and Oba) uses a static permittivity of 12.8 to 12.9 by axis.", "Only the nearest neighbours are listed, so longer bonds may be left out.", "A shallow level's depth isn't the hybrid's own, since the model takes its mass and permittivity from the study in r²SCAN.", "The remaining notes are on the crystal's structure and ground state.", "The gap in r²SCAN+rVV10 is typically 20 to 30% too narrow, by our tests.", "With spin–orbit coupling a gap in r²SCAN+rVV10 is usually too narrow, so it needn't be nearer the real one than the gap without."], "caution": "Some of these results are doubtful; see the notes after them.", "values": {"host_band_gap_eV": 1.62, "stable_charges": [0, -1], "transition_levels": [{"charges": "0/-1", "above_valence_band_eV": 0.03, "below_conduction_band_eV": 1.59, "kind": "shallow acceptor"}]}, "structure": {"cell": {"a": 7.675, "b": 13.308, "c": 7.675, "beta": 109.31}, "sites": [["In", "4a", 0, 0.0856, 0], ["Al", "4a", 0.0003, 0.253, 0.5006], ["Al", "4a", 0.0006, 0.4171, 1.0001], ["Sb", "4a", 0.1111, 0.4177, 0.3686], ["Sb", "4a", 0.1311, 0.2583, 0.8701], ["Sb", "4a", 0.1344, 0.0909, 0.3869]], "relaxed_in": "r²SCAN+rVV10", "starting_structure": "a calculated one from the Alexandria database"}, "ground_state": {"method": "r²SCAN+rVV10", "program": "our DFT code", "energy_above_hull_meV_per_atom": 1, "magnetic_order": "none"}, "notes_on_the_results": {"notes": ["VASP then ran HSE06 on two of the defect's structures and on the perfect cell, with the atoms held. Those are the states that were stable in r²SCAN or might become so, and the hybrid hasn't tested any other charge. The valence-band top is the perfect cell's highest level, moved by r²SCAN's step from its k-point to the true top, and the gap of 1.6 eV is HSE06's by our DFT code. These values leave out spin–orbit coupling, which narrows the ground state's gap by 0.21 eV.", "As the Fermi level rises through the gap, the defect's charge goes from 0 to −1. (0/−1) is shallow: no deeper state of its hole was found, and a hydrogen-like model with a calculated band mass of 0.35 free-electron masses binds it by roughly 0.029 eV. No positive state was found to be stable in the gap.", "Counting from the valence-band top, the study from r²SCAN+rVV10's energies, in the same gap, has (0/−1) shallow, about 0.029 eV from the valence-band top by a hydrogen-like model.", "At a charge of −1, it has 4 Sb at 2.76 Å, where In had 4 Sb at 2.81 Å.", "In HSE06 some of the charge is in a band at a charge of 0, so that state is left out.", "These further numbers aren't settled. A state at a charge of 0 isn't counted, since some of the charge is in a band. If it is counted, then by HSE06's own states, at 0 and −1, (0/−1) lies 0.18 eV above the valence-band top. The energy of so spread a hole depends on the cell. At its one k-point, the perfect crystal's highest filled level lies 0.09 eV below the valence-band top, and the hole gains up to 0.09 eV by exchange with itself."]}, "run_times": {"this_property": ["Our DFT code, r²SCAN single point, 2 runs (12 atoms): 11 s (3×3×3 k-mesh) and 29 s (5×5×5 k-mesh) on 4 vCPUs (AMD EPYC).", "Our DFT code, r²SCAN single point with band energies (12 atoms, 3×3×3 k-mesh, bands at 72 k-points): 20 s on 16 vCPUs (AMD EPYC).", "Our DFT code, r²SCAN single point with band energies, 3 runs (12 atoms): from 13 s (3×3×3 k-mesh, bands at 8 k-points) to 20 s (4×4×4 k-mesh, bands at 4 k-points) on 4 vCPUs (AMD EPYC), summing to 53 s.", "Our DFT code, HSE06 single point with band energies (12 atoms, 36 k-points, bands at 2 k-points): 2.5 min on 16 vCPUs (AMD EPYC).", "Our DFT code, r²SCAN DFPT Γ-point phonons, permittivity and Born charges with their ground state (12 atoms, 4×4×4 k-mesh, 6×6×6 k-mesh for the density and further k-points of its own for the field's response): 7.3 min on 16 vCPUs (AMD EPYC).", "pydefect, finite-size charge corrections, 8 runs: 2 to 3 s each on 4 vCPUs (AMD EPYC), summing to 18 s.", "Its runs, timed or not, include those on the perfect crystal, and the semilocal search for the defect's structures."]}}